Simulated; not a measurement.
{"formula": "LiTa2SbO8", "space_group": "Cmmm", "property": "electric field gradients and quadrupole couplings", "method": {"name": "r²SCAN", "program": "dft", "known_error": "In our tests on 74 crystals, 83 quadrupole couplings of various elements lay typically 10% from the measured ones, and within 25% four times in five, though small ones can be far off."}, "notes": ["The gradients are for atoms at rest. Vzz is the tensor's principal value of largest size. A coupling is the size of eQVzz/h, for the isotope's tabulated quadrupole moment Q (Stone, IAEA, INDC(NDS)-0833, 2021). A site's number counts its element's sites in the structure's order.", "Spin–orbit coupling is left out, which can move the gradients at and beside Ta and Sb. In our tests it moved some heavy elements' by next to nothing, and Bi's in Bi₂Se₃ by over half.", "The remaining notes are on the crystal's structure and ground state.", "The gap in r²SCAN is typically 20 to 30% too narrow, by our tests."], "caution": "Some of these results are doubtful; see the notes after them.", "structure": {"cell": {"a": 6.534, "b": 6.709, "c": 6.203}, "sites": [["Li", "2a", 0, 0, 0], ["Ta", "4l", 0, 0.5, 0.2389], ["Sb", "2d", 0, 0, 0.5], ["O", "4i", 0, 0.3128, 0], ["O", "4j", 0, 0.3022, 0.5], ["O", "8o", 0.2035, 0, 0.2689]], "relaxed_in": "r²SCAN", "starting_structure": "a calculated one from the Alexandria database"}, "values": {"sites": {"Li": {"Vzz_1e21_V_per_m2": 0.016, "asymmetry": 0.54, "isotope": "7Li", "quadrupole_coupling_size_MHz": 0.016, "highest_NQR_line_MHz": 0.008}, "Ta": {"Vzz_1e21_V_per_m2": 26.4, "asymmetry": 0.88, "isotope": "181Ta", "quadrupole_coupling_size_MHz": 2027, "highest_NQR_line_MHz": 398}, "Sb": {"Vzz_1e21_V_per_m2": 12.6, "asymmetry": 0.06, "Vzz_axis": "along b (towards a neighbouring O)", "isotope": "121Sb", "quadrupole_coupling_size_MHz": 165, "highest_NQR_line_MHz": 49.5}, "O1": {"Vzz_1e21_V_per_m2": -2.08, "asymmetry": 0.23, "isotope": "17O", "quadrupole_coupling_size_MHz": 1.29, "highest_NQR_line_MHz": 0.382}, "O2": {"Vzz_1e21_V_per_m2": -8.43, "asymmetry": 0.96, "isotope": "17O", "quadrupole_coupling_size_MHz": 5.22, "highest_NQR_line_MHz": 1.39}, "O3": {"Vzz_1e21_V_per_m2": 8.24, "asymmetry": 0.19, "isotope": "17O", "quadrupole_coupling_size_MHz": 5.1, "highest_NQR_line_MHz": 1.52}}}, "ground_state": {"method": "r²SCAN", "program": "dft", "energy_above_hull_meV_per_atom": 21, "magnetic_order": "none"}, "notes_on_the_results": {"notes": ["By Löwdin's projections, Sb's p orbital along the axis of Vzz holds 0.58 electrons, and the two across it 0.58 each on average. These counts move charge from anions to cations, so they compare only between sites with like neighbours, and to about 0.03 electron. In our tests an imbalance of under 0.2 electron followed the gradient poorly.", "Where the asymmetry is near 1, Vzz's sign and axis say little."]}, "run_times": {"this_property": ["r²SCAN single point with electric field gradients (12 atoms, 256 k-points): 30 s on 4 vCPUs (Intel Xeon).", "r²SCAN single point (12 atoms, 256 k-points): 20 s on 4 vCPUs (Intel Xeon).", "Together these used 3.3 vCPU-minutes."]}}